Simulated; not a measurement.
{"material": "amorphous Sc₀.₆Zr₀.₄O₁.₇ on Si", "family": "amorphous insulators on silicon, germanium and other cubic channels", "design": {"channel": "Si", "host": "Sc", "guest": "Zr", "share": 0.4, "nitrogen": 0}, "what": "one cell of amorphous Sc₀.₆Zr₀.₄O₁.₇", "formula": "Sc24Zr16O68", "method": "Quenched from the melt with the learned potential PET-MAD, which also gave the vibrations, and relaxed with its cell in r²SCAN (our DFT code). The gap with vibrations is from one snapshot, so its difference from the gap at rest is noisy. A gap is at Γ. It passes over one filled level for every 20 anions, and up to as many empty ones that are spread over fewer than ten atoms. The optical permittivity is from r²SCAN in VASP.", "check_against_measurements": {"summary": "This method failed its check, against internal photoemission from one group on 12 channels and photoemission from seven groups on silicon. Between channels, a change in the insulator's conduction edge over the channel's valence edge was 0.68 eV off (root mean square), where 0.5 was allowed and predicting no change gives 0.70. A change of insulator was 0.69 eV off for electrons, against 0.64, and 0.87 for holes, against 0.92. Without silica, both were about twice as far off as predicting no change. Against internal photoemission, the conduction edges of insulators other than silica lay 0.5 eV too low on silicon, on average, and 0.5 eV too high on germanium. Barriers for holes were 0.7 eV too high on average, and Al₂O₃'s and HfO₂'s on silicon 0.9 to 2.3 eV too high. Nine of the alloy channels weren't compared, SiGe among them. The channel's gap, which the barrier for electrons subtracts, is unchecked, as are the density, the permittivity and the bonds.", "properties": {}}, "caveats": ["By our own rule, a cell is partly crystallised if its cations' strongest Bragg peak is over half a perfect crystal's. Glassy ones have 0.15 to 0.4 of it, and some lie between.", "The hybrid's gaps of these glasses can miss those of real films by about 2 eV either way. Silica's is 9.9 eV against a measured 8.9 (Afanas'ev and Stesmans, 2000)."], "quench_ps": 14.4, "partly_crystallised": false, "density_g_cm3": 4.413, "optical_permittivity_zz": 4.319, "gap_ev": {"r2scan": 4.215, "hse06": 5.347, "dielectric_dependent_pbe0": 5.934, "dielectric_dependent_pbe0_with_vibrations": 5.338}, "cations": {"Sc": {"anions_around": 6.125, "median_bond_angstrom": 2.131}, "Zr": {"anions_around": 6.375, "median_bond_angstrom": 2.119}}, "largest_force_left_ev_angstrom": 0.017, "structure_from_learned_potential": {"lattice_angstrom": [[11.164, 0.0, 0.0], [0.0, 11.164, 0.0], [0.0, 0.0, 11.164]], "sites_fractional": [["O", 0.4842, 0.1414, 0.7], ["O", 0.9699, 0.8877, 0.5465], ["O", 0.6224, 0.368, 0.6207], ["O", 0.0924, 0.5177, 0.936], ["O", 0.6833, 0.5357, 0.4474], ["O", 0.8789, 0.6356, 0.2958], ["Zr", 0.3632, 0.9209, 0.4749], ["Zr", 0.6577, 0.9275, 0.3318], ["Sc", 0.0341, 0.9914, 0.3749], ["O", 0.1984, 0.3332, 0.0844], ["Sc", 0.4864, 0.481, 0.0769], ["O", 0.9737, 0.3486, 0.6746], ["O", 0.6798, 0.5931, 0.7109], ["Zr", 0.7486, 0.5734, 0.896], ["Zr", 0.3261, 0.2152, 0.7448], ["O", 0.6893, 0.7591, 0.892], ["Sc", 0.2251, 0.987, 0.181], ["Zr", 0.1623, 0.5026, 0.1444], ["O", 0.0228, 0.802, 0.3393], ["O", 0.2366, 0.7076, 0.8685], ["Sc", 0.4855, 0.2019, 0.2707], ["Sc", 0.9095, 0.7336, 0.4593], ["Sc", 0.046, 0.9693, 0.9812], ["O", 0.4805, 0.7993, 0.5855], ["O", 0.3963, 0.3798, 0.8042], ["O", 0.3775, 0.0988, 0.4562], ["Sc", 0.0845, 0.9758, 0.6521], ["O", 0.792, 0.4078, 0.2598], ["O", 0.9407, 0.8072, 0.9999], ["O", 0.1114, 0.5572, 0.3184], ["Sc", 0.1333, 0.4098, 0.6037], ["O", 0.8673, 0.1741, 0.1652], ["O", 0.2662, 0.2857, 0.586], ["O", 0.7523, 0.1564, 0.6519], ["Zr", 0.6452, 0.7885, 0.0681], ["O", 0.3895, 0.1407, 0.9101], ["Sc", 0.585, 0.7768, 0.7282], ["O", 0.6404, 0.0315, 0.4808], ["O", 0.0378, 0.946, 0.1676], ["Sc", 0.7143, 0.5709, 0.2584], ["O", 0.8792, 0.0967, 0.4186], ["O", 0.7764, 0.8997, 0.1666], ["O", 0.359, 0.1037, 0.1918], ["Zr", 0.7448, 0.0685, 0.0721], ["Sc", 0.0535, 0.6993, 0.9104], ["Sc", 0.5319, 0.478, 0.7356], ["Sc", 0.326, 0.213, 0.0562], ["O", 0.8248, 0.4191, 0.8447], ["O", 0.7478, 0.6265, 0.0761], ["O", 0.77, 0.842, 0.4398], ["Zr", 0.7715, 0.4719, 0.5841], ["O", 0.6841, 0.157, 0.9221], ["Sc", 0.5195, 0.4352, 0.4189], ["Zr", 0.3018, 0.7231, 0.0483], ["O", 0.7304, 0.8881, 0.7051], ["O", 0.3281, 0.7192, 0.4224], ["O", 0.1072, 0.0985, 0.5138], ["O", 0.603, 0.2726, 0.3965], ["O", 0.3219, 0.5307, 0.0069], ["O", 0.1752, 0.3557, 0.7868], ["O", 0.4824, 0.889, 0.344], ["O", 0.8432, 0.3364, 0.4681], ["Sc", 0.7718, 0.2357, 0.3214], ["Sc", 0.4521, 0.7106, 0.2743], ["O", 0.5856, 0.4959, 0.9241], ["O", 0.2131, 0.9292, 0.3701], ["O", 0.2036, 0.5663, 0.662], ["O", 0.0135, 0.3971, 0.1866], ["O", 0.9498, 0.082, 0.695], ["Zr", 0.2822, 0.8935, 0.8119], ["O", 0.3682, 0.3227, 0.3529], ["Sc", 0.9362, 0.7874, 0.1763], ["Zr", 0.2372, 0.2147, 0.4174], ["O", 0.6498, 0.1015, 0.2353], ["O", 0.9282, 0.5601, 0.5217], ["Zr", 0.9511, 0.4629, 0.3519], ["O", 0.3058, 0.6041, 0.2098], ["O", 0.5318, 0.5264, 0.2552], ["O", 0.4389, 0.5161, 0.554], ["O", 0.427, 0.6271, 0.7629], ["Zr", 0.0005, 0.3816, 0.8545], ["O", 0.9706, 0.2338, 0.9409], ["O", 0.1566, 0.1078, 0.0422], ["Sc", 0.7994, 0.9858, 0.5667], ["O", 0.4829, 0.7061, 0.075], ["Zr", 0.0426, 0.2236, 0.1298], ["O", 0.2345, 0.897, 0.9938], ["O", 0.8662, 0.0112, 0.9306], ["O", 0.0795, 0.3376, 0.446], ["O", 0.461, 0.8939, 0.8182], ["O", 0.5988, 0.9605, 0.021], ["Sc", 0.9538, 0.2091, 0.5479], ["Sc", 0.5998, 0.187, 0.5689], ["Zr", 0.3505, 0.6634, 0.5962], ["Sc", 0.8345, 0.1581, 0.8157], ["O", 0.1221, 0.1458, 0.2791], ["Sc", 0.1881, 0.7275, 0.3091], ["O", 0.4725, 0.3075, 0.1185], ["O", 0.0591, 0.8756, 0.8152], ["O", 0.3084, 0.8232, 0.198], ["O", 0.1158, 0.6839, 0.1008], ["O", 0.6307, 0.7477, 0.2536], ["Zr", 0.2705, 0.513, 0.8327], ["Sc", 0.5377, 0.0588, 0.8681], ["O", 0.2246, 0.0587, 0.7556], ["Sc", 0.8519, 0.8422, 0.8314], ["O", 0.2533, 0.8525, 0.6308], ["O", 0.9024, 0.6639, 0.8208]]}, "structure_after_r2scan": {"lattice_angstrom": [[11.115, 0.128, 0.072], [0.128, 10.875, 0.277], [0.072, 0.277, 11.297]], "sites_fractional": [["O", 0.4432, 0.1407, 0.6806], ["O", 0.979, 0.8803, 0.542], ["O", 0.6615, 0.3265, 0.6596], ["O", 0.1123, 0.5155, 0.9505], ["O", 0.6799, 0.5251, 0.4538], ["O", 0.8752, 0.6378, 0.2949], ["Zr", 0.3628, 0.9194, 0.4752], ["Zr", 0.6646, 0.9261, 0.3286], ["Sc", 0.0432, 0.9938, 0.3895], ["O", 0.2228, 0.337, 0.1215], ["Sc", 0.5069, 0.4939, 0.0789], ["O", 0.956, 0.3538, 0.6759], ["O", 0.6829, 0.569, 0.7135], ["Zr", 0.7407, 0.5468, 0.9015], ["Zr", 0.2993, 0.2205, 0.7537], ["O", 0.6776, 0.728, 0.8871], ["Sc", 0.23, 0.0004, 0.1689], ["Zr", 0.1698, 0.5087, 0.141], ["O", 0.0225, 0.8192, 0.3221], ["O", 0.2325, 0.7218, 0.8629], ["Sc", 0.4834, 0.1971, 0.2783], ["Sc", 0.9175, 0.732, 0.4475], ["Sc", 0.0657, 0.0388, 0.9414], ["O", 0.4797, 0.7938, 0.5852], ["O", 0.3826, 0.371, 0.8171], ["O", 0.3815, 0.1014, 0.4422], ["Sc", 0.0699, 0.9664, 0.6622], ["O", 0.7947, 0.4049, 0.2639], ["O", 0.8734, 0.7696, 0.0019], ["O", 0.1111, 0.5633, 0.3146], ["Sc", 0.115, 0.431, 0.6003], ["O", 0.8727, 0.1823, 0.167], ["O", 0.2496, 0.2938, 0.5874], ["O", 0.6794, 0.0841, 0.7151], ["Zr", 0.6709, 0.7776, 0.0634], ["O", 0.3905, 0.1306, 0.901], ["Sc", 0.5931, 0.7563, 0.7272], ["O", 0.6504, 0.0357, 0.4786], ["O", 0.0401, 0.9685, 0.1129], ["Sc", 0.7097, 0.5676, 0.2697], ["O", 0.8857, 0.0978, 0.4213], ["O", 0.7817, 0.912, 0.1702], ["O", 0.3771, 0.1013, 0.1793], ["Zr", 0.7544, 0.0863, 0.0702], ["Sc", 0.036, 0.7017, 0.9187], ["Sc", 0.5357, 0.4483, 0.7444], ["Sc", 0.3522, 0.2259, 0.048], ["O", 0.8112, 0.3722, 0.8646], ["O", 0.6985, 0.5804, 0.0799], ["O", 0.7716, 0.835, 0.4435], ["Zr", 0.7789, 0.4612, 0.5863], ["O", 0.6637, 0.1776, 0.9363], ["Sc", 0.5072, 0.4336, 0.4113], ["Zr", 0.306, 0.7359, 0.0418], ["O", 0.7511, 0.8459, 0.6986], ["O", 0.3373, 0.7091, 0.4202], ["O", 0.1129, 0.0947, 0.5239], ["O", 0.5976, 0.2721, 0.4065], ["O", 0.3376, 0.5422, 0.0039], ["O", 0.1609, 0.374, 0.778], ["O", 0.4886, 0.8919, 0.3449], ["O", 0.8415, 0.3306, 0.4682], ["Sc", 0.7712, 0.2299, 0.3269], ["Sc", 0.4559, 0.7236, 0.2635], ["O", 0.5799, 0.4664, 0.9162], ["O", 0.2174, 0.9215, 0.3724], ["O", 0.2087, 0.5773, 0.6554], ["O", 0.0136, 0.4086, 0.1791], ["O", 0.9138, 0.0854, 0.6755], ["Zr", 0.2989, 0.9033, 0.8081], ["O", 0.3639, 0.3318, 0.3546], ["Sc", 0.9522, 0.8167, 0.1574], ["Zr", 0.2351, 0.225, 0.4234], ["O", 0.6504, 0.1058, 0.2338], ["O", 0.9397, 0.554, 0.5204], ["Zr", 0.9523, 0.4642, 0.3439], ["O", 0.3048, 0.6153, 0.2032], ["O", 0.5258, 0.5394, 0.2626], ["O", 0.4525, 0.4871, 0.5691], ["O", 0.4327, 0.6149, 0.7612], ["Zr", 0.9926, 0.3999, 0.8563], ["O", 0.0084, 0.2424, 0.954], ["O", 0.1864, 0.1331, 0.0399], ["Sc", 0.7973, 0.9707, 0.5715], ["O", 0.4887, 0.73, 0.0719], ["Zr", 0.0536, 0.2335, 0.1332], ["O", 0.2496, 0.9124, 0.9816], ["O", 0.872, 0.0535, 0.9235], ["O", 0.0765, 0.3415, 0.4444], ["O", 0.475, 0.89, 0.8108], ["O", 0.6629, 0.9443, 0.9697], ["Sc", 0.962, 0.211, 0.5439], ["Sc", 0.5845, 0.1722, 0.5762], ["Zr", 0.367, 0.6459, 0.5916], ["Sc", 0.7895, 0.1948, 0.8027], ["O", 0.129, 0.1389, 0.2823], ["Sc", 0.1939, 0.7307, 0.3091], ["O", 0.4864, 0.3178, 0.1305], ["O", 0.0161, 0.8759, 0.8277], ["O", 0.3067, 0.8322, 0.1929], ["O", 0.107, 0.7056, 0.0902], ["O", 0.6393, 0.7517, 0.2474], ["Zr", 0.2688, 0.5236, 0.8367], ["Sc", 0.5495, 0.0598, 0.8475], ["O", 0.1826, 0.0654, 0.7837], ["Sc", 0.8212, 0.8851, 0.8553], ["O", 0.2501, 0.8788, 0.6353], ["O", 0.9202, 0.5829, 0.8458]]}, "run_times": ["r²SCAN and HSE06 on the channel's crystal in our DFT code (8 atoms): 26 s on 16 vCPUs (Intel Xeon).", "melt, quench and vibrations of the glass with PET-MAD, 6 runs (108 atoms): 1,836 to 2,384 s each on 4 vCPUs (AMD EPYC).", "r²SCAN relaxation of the glass in our DFT code, 6 runs (108 atoms): 117 to 609 s each on 16 vCPUs (AMD EPYC, Intel Xeon).", "levels of the glass in our DFT code, once with HSE06 and twice with dielectric-dependent PBE0, 6 runs (108 atoms): 247 to 283 s each on 16 vCPUs (AMD EPYC).", "melt and quench of the insulator on the channel with PET-MAD, 10 runs (220 atoms): 997 to 1,579 s each on 16 vCPUs (AMD EPYC).", "r²SCAN relaxation of the stack in our DFT code, 10 runs (220 atoms): 108 to 362 s each on 16 vCPUs (AMD EPYC, Intel Xeon)."]}